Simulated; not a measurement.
{"fragment": "PF3", "formula": "PF3", "face": "CoSi₂(111)", "about": "Part of a network of reactions for the thermal atomic layer deposition of CoSi2 on itself. The slab was cut from the crystal at rev-vdW-DF2's lattice (a = 5.349 Å), and is 10.7 Å thick, with its lowest 50% of atoms held and Si outermost. In rev-vdW-DF2 it had the lowest surface energy of 18 endings of 9 low-index faces that aren't polar, each in its smallest cell, at chemical potentials midway between those of the film's equilibria with its two neighbouring solids. In rev-vdW-DF2's tests of this slab with Cl, CO and an adatom, a finer k-mesh than the energies' moved an energy of adsorption by up to 0.02 eV (1.6%), a wider cell (where the site was the same) by 0.01 eV (1.2%), and more held layers by 0.09 eV (7.5%), where the percentages are of those energies' mean size.", "method": "Plane-wave PAW DFT. rev-vdW-DF2 made the structures and vibrations, from starts that learned potentials proposed, and r²SCAN+rVV10, optB88-vdW and RPBE are single points on those structures. optB88-vdW is close kin to rev-vdW-DF2, so their agreement shows little, and RPBE has no dispersion, so it binds large fragments too weakly. A star marks what is adsorbed. Each fragment is alone in its cell on a clean face, where a film that grows is crowded and rough. Energies are electronic, with no zero-point energy unless they say so. The slab is Co36Si72, with its lowest 54 atoms held, in a cell of 1.12 nm² by 27.5 Å, with a dipole correction. Its k-mesh is 2×2 shifted for structures and 3×3 shifted for energies, which are extrapolated from a Gaussian smearing of 0.2 eV. Each energy had a search for lower electronic states. rev-vdW-DF2's also tested for a magnet, and the other methods have spin only where it found one. Free molecules and solids were relaxed in rev-vdW-DF2 too, in cells and meshes of their own, and each method has one cutoff for them and the slab. Atoms count as bonded within 1.22 times the sum of their covalent radii plus 0.1 Å, and hollows of different stacking aren't told apart. Wavenumbers are with the slab held still, so by the reduced mass the stretch of a bond to one of its atoms is too low, by up to about half where that atom is much the lighter.", "search": "The learned potential PET-MAD relaxed 112 starts, which were made by docking it at random sites. It then tried 64 changes to the lowest. Another learned potential relaxed 144 more starts. DFT relaxed 2 of the proposed structures.", "known_errors": ["Against 9 binding energies of H, O and small molecules on Ru, Rh and Ir, derived from measurements, the mean absolute error was 0.33 eV (29% of the mean size) in rev-vdW-DF2, 0.49 (43%) in r²SCAN+rVV10, 0.33 (29%) in optB88-vdW and 0.29 (25%) in RPBE. In rev-vdW-DF2, all of them were too strong. RPBE's error is mostly that of NH₃ and two alkanes, which it binds too weakly or not at all. In rev-vdW-DF2, 7 differences between them of over 0.2 eV (0.61 on average) were 25% off, and 100% had the right sign. So rev-vdW-DF2 missed our pass mark (0.2 eV and 25%, with differences under 50% off and 85% right in sign). Trends between faces are barely tested. No measured case had a halogen, a precursor or a large ligand, or was on Mo or a compound.", "A random 75 early fragments were searched again, about three times as hard and from another seed. In rev-vdW-DF2 that found a state over 0.1 eV lower (3% of a mean formation energy) in 6 of them, by at most 0.8 eV. The larger ones among them had had about 50 to 65 starts on PET-MAD, where later ones have 112."], "first_starts_that_became_something_else_on_PET-MAD": {"PF2* + F*": 25, "PF* + 2 F*": 5}, "adsorption_energy_eV": {"reaction": "PF3(g) → PF3*", "rev-vdW-DF2": -1.23, "r²SCAN+rVV10": -1.69, "optB88-vdW": -1.18, "RPBE": -0.65, "range": "1.04 eV, 88% of their mean size (0.51 eV without RPBE)", "signs": "agree"}, "formation_energy_eV": {"reaction": "3 HF(g) + PH3(g) → PF3* + 3 H2(g)", "rev-vdW-DF2": -2.63, "r²SCAN+rVV10": -3.09, "optB88-vdW": -2.72, "RPBE": -1.66, "range": "1.43 eV, 57% of their mean size (0.46 eV without RPBE)", "signs": "agree"}, "desorption": {"about": "Whole, by detailed balance with an ideal gas, assuming that every collision sticks with no barrier, on 15 sites a nm². It may react sooner. The adsorbate's atoms vibrate harmonically on a rigid slab, with imaginary modes and those under 50 cm⁻¹ raised to that, which understates the entropy of what is loosely bound.", "°C": [200, 300, 400], "rev-vdW-DF2_zero_point_change_on_adsorbing_eV": 0.06, "free_energy_of_adsorption_at_10_Pa_eV": {"rev-vdW-DF2": [0.08, 0.34, 0.59], "r²SCAN+rVV10": [-0.38, -0.12, 0.13], "optB88-vdW": [0.14, 0.4, 0.65], "RPBE": [0.66, 0.92, 1.18]}, "log10_rate_constant_per_s": {"rev-vdW-DF2": [4.8, 6.9, 8.3], "r²SCAN+rVV10": [-0.1, 2.8, 4.9], "optB88-vdW": [5.4, 7.4, 8.7], "RPBE": [11.0, 12.0, 12.7], "range": [11.1, 9.2, 7.8], "range_without_RPBE": [5.5, 4.6, 3.8]}}, "in_rev-vdW-DF2": {"bonded": "P to 1 Co", "bonds_to_the_slab_Å": {"P2–Co(s)": [2.08]}, "own_bonds_Å": {"F1–P2": 1.58, "P2–F3": 1.58, "P2–F4": 1.58}, "bader_charge_e": -0.12, "bader_charges_e": {"F1": -0.8, "P2": 2.28, "F3": -0.8, "F4": -0.8}, "work_function_eV": {"clean": 5.15, "with_it": 5.24}, "d_band_centre_of_the_bonded_atoms_when_clean_eV": -1.26, "largest_move_of_a_slab_atom_Å": 0.38, "wavenumbers_cm-1": "62 63 68 204 208 208 350 350 492 809 810 810", "poses_and_their_eV_above_it_on_the_structures_mesh": [["P to 1 Co", 0.0], ["P to 1 Si", 0.91]], "structure_Å": "F1 0.00 0.00 2.57; P2 1.19 -0.68 1.78; F3 1.19 -2.05 2.57; F4 2.37 0.00 2.57; Co(s) 1.20 -0.69 -0.30"}, "run_times": ["a search for a fragment's poses with the learned potential PET-MAD (112 atoms): 1,242 s on 16 vCPUs (Intel Xeon).", "relaxations with a learned potential, and not DFT (112 atoms): 10 s on one shared H100.", "rev-vdW-DF2 relaxation of a slab, 3 runs (108 to 112 atoms): 32 to 58 s each on 16 vCPUs (AMD EPYC).", "rev-vdW-DF2 single point on a slab, with a search for lower electronic states, 3 runs (108 to 112 atoms): 19 to 274 s each on 16 vCPUs (AMD EPYC).", "r²SCAN+rVV10 single point on a slab, with a search for lower electronic states, 2 runs (108 to 112 atoms): 115 to 414 s each on 16 vCPUs (AMD EPYC, Intel Xeon).", "optB88-vdW single point on a slab, with a search for lower electronic states, 2 runs (108 to 112 atoms): 45 to 250 s each on 16 vCPUs (AMD EPYC, Intel Xeon).", "RPBE single point on a slab, with a search for lower electronic states, 2 runs (108 to 112 atoms): 34 to 45 s each on 16 vCPUs (AMD EPYC).", "rev-vdW-DF2 force constants of an adsorbate by finite differences in the DFT code (112 atoms): 347 s on 16 vCPUs (AMD EPYC)."]}